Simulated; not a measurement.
{"formula": "YPd3Cu2", "space_group": "P6/mmm", "property": "Bader charges", "method": {"name": "r²SCAN, with Bader's analysis of the density", "program": "our DFT code", "known_error": "In our tests on over 100 crystals, our DFT code's and VASP's mean charges of an element differed by 0.01 e in the median, and by about 0.3 e at most, in perchlorates, where our DFT code's match a calculation with all the electrons."}, "notes": ["A Bader charge is not an oxidation state: in a salt it's usually smaller, and in an alloy it also counts how the atoms share the space.", "Our own script averages the atoms' charges, and gives any maximum of the density on a bond between two like atoms of a non-metal or metalloid to those atoms.", "Electrons between the atoms, as in an electride, count as an atom's unless the density has a maximum there."], "structure": {"cell": {"a": 5.324, "c": 4.043}, "sites": [["Y", "1a", 0, 0, 0], ["Pd", "3g", 0.5, 0, 0.5], ["Cu", "2c", "1/3", "2/3", 0]], "relaxed_in": "r²SCAN", "starting_structure": "a calculated one from the Alexandria database"}, "values": {"mean_charges_e": {"Y": 1.87, "Pd": -0.58, "Cu": -0.06}, "mean_basin_volumes_Å3": {"Y": 16.1, "Pd": 18.9, "Cu": 13.3}}, "ground_state": {"method": "r²SCAN", "program": "our DFT code", "energy_above_hull_meV_per_atom": 126, "magnetic_order": "none"}, "run_times": {"this_property": ["Our DFT code, r²SCAN single point with Bader charges (6 atoms, 1,200 k-points): 18 s on 4 vCPUs (Intel Xeon)."]}}